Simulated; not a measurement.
{"formula": "Cs4Cu2BiAs", "space_group": "Amm2", "property": "Bader charges", "method": {"name": "r²SCAN+rVV10, with Bader's analysis of the density", "program": "our DFT code", "known_error": "In our tests on over 100 crystals, our DFT code's and VASP's mean charges of an element differed by 0.01 e in the median, and by about 0.3 e at most, in perchlorates, where our DFT code's match a calculation with all the electrons."}, "notes": ["A Bader charge is not an oxidation state: in a salt it's usually smaller, and in an alloy it also counts how the atoms share the space.", "Our own script averages the atoms' charges, and gives any maximum of the density on a bond between two like atoms of a non-metal or metalloid to those atoms.", "The values leave out spin–orbit coupling.", "The remaining notes are on the crystal's structure and ground state.", "The gap in r²SCAN+rVV10 is typically 20 to 30% too narrow, by our tests."], "values": {"mean_charges_e": {"Cs": 0.68, "Cu": -0.2, "Bi": -1.13, "As": -1.19}, "mean_basin_volumes_Å3": {"Cs": 39.2, "Cu": 24.4, "Bi": 51.5, "As": 38.4}}, "structure": {"cell": {"a": 6.628, "b": 11.518, "c": 7.738}, "sites": [["Cs", "4d", 0, 0.1598, 0], ["Cs", "4e", 0.5, 0.1717, 0.3331], ["Cu", "4c", 0.2976, 0, 0.6929], ["Bi", "2a", 0, 0, 0.4736], ["As", "2b", 0.5, 0, 0.9336]], "relaxed_in": "r²SCAN+rVV10", "starting_structure": "a calculated one from the Open Quantum Materials Database"}, "ground_state": {"method": "r²SCAN+rVV10", "program": "our DFT code", "energy_above_hull_meV_per_atom": 39, "magnetic_order": "none"}, "run_times": {"this_property": ["Our DFT code, r²SCAN+rVV10 single point with Bader charges (8 atoms, 144 k-points): 62 s on 4 vCPUs (Intel Xeon)."]}}